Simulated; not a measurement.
{"formula": "CaNi2O(PO4)2", "space_group": "Pnma", "property": "Bader charges", "method": {"name": "r²SCAN+U (U = 2.4 eV on Ni), with Bader's analysis of the density", "program": "our DFT code", "known_error": "In our tests on over 100 crystals, our DFT code's and VASP's mean charges of an element differed by 0.01 e in the median, and by about 0.3 e at most, in perchlorates, where our DFT code's match a calculation with all the electrons."}, "notes": ["Sites are numbered by element in the order of the structure's list, and are given only where an element's atoms differ by 0.05 e or more.", "A Bader charge is not an oxidation state: in a salt it's usually smaller, and in an alloy it also counts how the atoms share the space.", "Our own script averages the atoms' charges, and gives any maximum of the density on a bond between two like atoms of a non-metal or metalloid to those atoms.", "Electrons between the atoms, as in an electride, count as an atom's unless the density has a maximum there.", "The remaining notes are on the crystal's structure and ground state.", "r²SCAN+U can choose the wrong magnetic order, or give one to a crystal that really has none."], "caution": "The crystal's structure or ground state is in some doubt; see the notes after the results.", "structure": {"cell": {"a": 13.634, "b": 6.451, "c": 7.208}, "sites": [["Ca", "4c", 0.2109, 0.25, 0.1185], ["Ni", "4a", 0, 0, 0], ["Ni", "4c", 0.1181, 0.25, 0.6565], ["P", "4c", 0.303, 0.25, 0.5947], ["P", "4c", 0.4382, 0.25, 0.1337], ["O", "4c", -0.0058, 0.25, 0.548], ["O", "4c", 0.0548, 0.25, 0.8819], ["O", "4c", 0.2176, 0.25, 0.452], ["O", "4c", 0.2435, 0.25, 0.779], ["O", "4c", 0.5068, 0.25, 0.304], ["O", "8d", 0.1339, 0.557, 0.0804], ["O", "8d", 0.1333, 0.5643, 0.6445]], "relaxed_in": "r²SCAN+U (U = 2.4 eV on Ni)", "starting_structure": "a calculated one from the Materials Project"}, "values": {"mean_charges_e": {"Ca": 1.67, "Ni": 1.53, "P": 3.88, "O": -1.39}, "charges_of_unlike_sites_e": {"Ni1": 1.49, "Ni2": 1.56, "O1": -1.42, "O2": -0.9, "O3": -1.44, "O4": -1.39, "O5": -1.47, "O6": -1.49, "O7": -1.44}, "mean_basin_volumes_Å3": {"Ca": 11.7, "Ni": 8.1, "P": 2.8, "O": 13.9}}, "ground_state": {"method": "r²SCAN+U", "program": "our DFT code", "energy_above_hull_meV_per_atom": 85, "magnetic_order": "ferromagnetic", "kind_of_order_is_decided_in_this_method": false}, "notes_on_the_results": {"notes": ["The remaining notes are on the crystal's structure and ground state.", "The magnetic order is undecided, since the lowest states are too close to rank with confidence.", "The ground state's Fermi level lies about 1.2 eV below a gap of about 1.2 eV, with 8 holes between them for every 56 atoms.", "The crystal comes out as a metal with its U, which suits insulators: a U favours moments, and an order of charges or orbitals that would open a gap can be missed."]}, "run_times": {"this_property": ["Our DFT code, r²SCAN+U single point with Bader charges (56 atoms, 144 k-points, spin-polarised): 6.8 min on 16 vCPUs (Intel Xeon)."]}}